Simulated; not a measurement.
{"formula": "K2NpPuBr8", "space_group": "P-1", "property": "magnetic ground state among collinear orders", "method": {"name": "r²SCAN+rVV10", "program": "dft", "known_error": "On compounds of Ce, Yb and the actinides in our tests, it told rightly whether a magnet has a net moment or is an antiferromagnet in 29 of 41, and gave moments to 30 of 43 that have no magnetic order."}, "notes": ["The moments are spins alone, and a site's is that within a sphere whose radius is about 0.4 of its atom's shortest bond.", "The values with spin–orbit coupling rest on a further run, with no atom moved and the spins started along c. All the others leave it out. A small change in an actinide's spin doesn't show that the coupling matters little.", "A partly filled 5f shell has several states in r²SCAN, and a calculation can end in one that is up to 0.1 eV per atom above the lowest, with another gap and another ranking of the magnetic orders.", "The moments on neptunium and plutonium are the spins alone, without the orbital moment, which opposes the spin and is usually as large or larger. The real moments on neptunium and plutonium, and their order, may be quite different, or they may vanish. With five 5f electrons plutonium's real moment is about 1 μB at most, and with six it is zero, so a larger spin here doesn't mean a larger real moment.", "r²SCAN puts the filled 5f levels of neptunium and plutonium too high and the empty ones too low, so the real gap may be much wider than r²SCAN's, as it was by 1.5 to 2 eV in our tests of three dioxides."], "caution": "Some of these results are doubtful; see the notes after them.", "structure": {"cell": {"a": 6.672, "b": 7.507, "c": 8.921, "alpha": 88.76, "beta": 92.53, "gamma": 91}, "sites": [["K", "2i", 0.5229, 0.5019, 0.252], ["Np", "1a", 0, 0, 0], ["Pu", "1b", 0, 0, 0.5], ["Br", "2i", 0.2336, 0.8554, 0.2607], ["Br", "2i", 0.2515, 0.8833, 0.7589], ["Br", "2i", 0.2262, 0.3229, 1.0065], ["Br", "2i", 0.2217, 0.3201, 0.4809]], "relaxed_in": "r²SCAN+rVV10", "starting_structure": "a calculated one from the Alexandria database"}, "values": {"magnetic_order": "ferromagnetic", "kind_of_order_is_decided_in_this_method": false, "net_moment_μB_per_formula_unit": 9.0, "magnetisation_T": 0.24, "site_moments_μB": {"Np": 3.74, "Pu": 4.79}, "with_spin_orbit": {"sizes_of_spin_moments_μB": {"Np": 3.6, "Pu": 4.63}, "net_spin_moment_μB_per_formula_unit": 8.74}, "without_it_on_the_same_k_points": {"sizes_of_spin_moments_μB": {"Np": 3.74, "Pu": 4.79}, "net_spin_moment_μB_per_formula_unit": 9.0}, "list_of_orders": [{"order": "spins opposed in none of the Np–Pu pairs at 4.46 Å, all of the Np–Np pairs at 6.67 Å and none at 7.51 Å", "energy_meV_per_magnetic_atom": -1.1}, {"order": "spins opposed in all of the Np–Pu pairs at 4.46 Å, all of the Np–Np pairs at 6.67 Å and none at 7.51 Å", "energy_meV_per_magnetic_atom": -0.4}, {"order": "parallel spins", "energy_meV_per_magnetic_atom": 0}, {"order": "Np opposed to Pu (spins opposed in all of the Np–Pu pairs at 4.46 Å, none of the Np–Np pairs at 6.67 Å and none at 7.51 Å)", "energy_meV_per_magnetic_atom": 1.7}]}, "ground_state": {"method": "r²SCAN+rVV10", "program": "dft", "energy_above_hull_meV_per_atom": 94}, "notes_on_the_results": {"notes": ["By their coarse meshes of k-points, the list's energies can be several meV off.", "The magnetic order is undecided, since the lowest states are too close to rank with confidence. One of them has opposed spins and no net moment, and the values are for another.", "This is the lowest state found from 18 collinear starts. The list's distances and energies, per Np or Pu atom, are from rougher runs with fewer k-points, on the structure relaxed from parallel spins. With the full k-points, and relaxed only where that promised a gain, the best other state lies 0.1 meV per Np or Pu atom higher. The list leaves out further states, from +0.2 up."]}}